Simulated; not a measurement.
{"formula": "Cs3CuF7", "space_group": "P4/mbm", "property": "magnetic ground state among collinear orders", "method": {"name": "r²SCAN", "program": "dft", "known_error": "On oxides and halides that come out as metals without a U in our tests, it told rightly whether a magnet has a net moment or is an antiferromagnet in 25 of 44, and gave moments to 32 of 38 that have no magnetic order. Its competing phases and elements may have used any of our builds. Put on one zero, their energies agreed within 0.13 meV per atom in nine of ten, but about one magnetic run in fifty ended in another state."}, "notes": ["The moments are spins alone, and a site's is that within a sphere whose radius is about 0.4 of its atom's shortest bond.", "A label such as F1 counts that element's sites, in the structure's order.", "Without a U, r²SCAN can turn an insulating oxide or halide with moments into a metal.", "r²SCAN can give a metal moments that are too large, or that the real one lacks, and can choose the wrong order."], "caution": "Some of these results are doubtful; see the notes after them.", "values": {"magnetic_order": "ferrimagnetic", "kind_of_order_is_decided_in_this_method": false, "net_moment_μB_per_formula_unit": 0.13, "magnetisation_T": 0.007, "site_moments_μB": {"Cu": [0.64, -0.64], "F1": 0.13, "F3": [0.13, -0.13]}, "spin_polarisation_at_fermi_level_percent": -36, "list_of_orders": [{"order": "the ground state's order (spins opposed in all of the Cu–Cu pairs at 5.82 Å and none at 6.31 Å)", "energy_meV_per_magnetic_atom": -1.1}, {"order": "parallel spins", "energy_meV_per_magnetic_atom": 0}, {"order": "spins opposed in half of the Cu–Cu pairs at 5.82 Å and all at 6.31 Å", "energy_meV_per_magnetic_atom": 6.9}, {"order": "spins opposed in half of the Cu–Cu pairs at 5.82 Å and none at 6.31 Å", "energy_meV_per_magnetic_atom": 7.0}]}, "structure": {"cell": {"a": 8.226, "c": 6.308}, "sites": [["Cs", "2a", 0, 0, 0], ["Cs", "4h", 0.1863, 0.6863, 0.5], ["Cu", "2d", 0, 0.5, 0], ["F", "2b", 0, 0, 0.5], ["F", "4g", 0.1523, 0.6523, 0], ["F", "8k", 0.3869, 0.8869, 0.2101]], "relaxed_in": "r²SCAN", "starting_structure": "a calculated one from the Alexandria database"}, "ground_state": {"method": "r²SCAN", "program": "dft", "energy_above_hull_meV_per_atom": 2}, "notes_on_the_results": {"notes": ["By their coarse meshes of k-points, the list's energies can be several meV off.", "The polarisation is averaged over about 0.1 eV, and is negative since it favours the minority spin.", "The magnetic order is undecided, since the lowest states are too close to rank with confidence. One of them has a net moment of 1.3 μB per formula unit, and the values are for another. Spins are opposed in all of the Cu–Cu pairs at 5.82 Å and in none at 6.31 Å.", "This is the lowest state found from seven collinear starts. The list's distances and energies, per Cu, are from rougher runs with fewer k-points, on the structure relaxed from parallel spins. With the two compared states relaxed and with the full k-points, this state lies 2.5 meV per Cu below parallel spins. The list leaves out further states, from +7.1 up.", "In its magnetic order, a distortion strains the crystal by up to 0.4%, which is averaged out in the structure that is given.", "The ground state's Fermi level lies less than 0.1 eV below a gap of about 0.8 eV, with 2 holes between them for every 22 atoms. The majority spin has a gap of 0.24 eV, with the Fermi level within 0.05 eV of its upper edge."]}}